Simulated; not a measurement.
{"formula": "ScAgIn", "space_group": "P-62m", "property": "Bader charges", "method": {"name": "r²SCAN, with Bader's analysis of the density", "program": "our DFT code", "known_error": "In our tests on over 100 crystals, our DFT code's and VASP's mean charges of an element differed by 0.01 e in the median, and by about 0.3 e at most, in perchlorates, where our DFT code's match a calculation with all the electrons."}, "notes": ["Sites are numbered by element in the order of the structure's list, and are given only where an element's atoms differ by 0.05 e or more.", "A Bader charge is not an oxidation state: in a salt it's usually smaller, and in an alloy it also counts how the atoms share the space.", "Our own script averages the atoms' charges, and gives any maximum of the density on a bond between two like atoms of a non-metal or metalloid to those atoms.", "Electrons between the atoms, as in an electride, count as an atom's unless the density has a maximum there."], "structure": {"cell": {"a": 7.781, "c": 3.535}, "sites": [["Sc", "3f", 0.3891, 0, 0], ["Ag", "1a", 0, 0, 0], ["Ag", "2d", "1/3", "2/3", 0.5], ["In", "3g", 0.7204, 0, 0.5]], "relaxed_in": "r²SCAN", "starting_structure": "a calculated one from the Open Quantum Materials Database"}, "values": {"mean_charges_e": {"Sc": 1.53, "Ag": -1.16, "In": -0.37}, "charges_of_unlike_sites_e": {"Ag1": -0.91, "Ag2": -1.29}, "mean_basin_volumes_Å3": {"Sc": 12.6, "Ag": 24.7, "In": 24.5}}, "ground_state": {"method": "r²SCAN", "program": "our DFT code", "energy_above_hull_meV_per_atom": 9, "magnetic_order": "none"}, "run_times": {"this_property": ["Our DFT code, r²SCAN single point with Bader charges (9 atoms, 735 k-points): 37 s on 4 vCPUs (AMD EPYC)."]}}